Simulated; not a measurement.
{"formula": "La2CdO2S2", "space_group": "P4_2/nmc", "property": "electric field gradients and quadrupole couplings", "method": {"name": "r²SCAN", "program": "dft", "known_error": "In our tests on 74 crystals, 83 quadrupole couplings of various elements lay typically 10% from the measured ones, and within 25% four times in five, though small ones can be far off."}, "notes": ["The gradients are for atoms at rest. Vzz is the tensor's principal value of largest size. A coupling is the size of eQVzz/h, for the isotope's tabulated quadrupole moment Q (Stone, IAEA, INDC(NDS)-0833, 2021).", "The remaining notes are on the crystal's structure and ground state.", "The gap in r²SCAN is typically 20 to 30% too narrow, by our tests."], "structure": {"origin_choice": 2, "cell": {"a": 4.002, "c": 18.142}, "sites": [["La", "4d", 0.25, 0.25, 0.0693], ["Cd", "2a", 0.75, 0.25, 0.75], ["O", "4c", 0.75, 0.25, 0.5011], ["S", "4d", 0.25, 0.25, 0.3396]], "relaxed_in": "r²SCAN", "starting_structure": "a calculated one, made by putting other elements into a structure from the Materials Project or the Crystallography Open Database and relaxing it with the learned potential PET-OMat"}, "values": {"sites": {"La": {"Vzz_1e21_V_per_m2": 8.64, "asymmetry": 0.07, "Vzz_axis": "along c", "isotope": "139La", "quadrupole_coupling_size_MHz": 43.0, "highest_NQR_line_MHz": 9.22}, "Cd": {"Vzz_1e21_V_per_m2": -2.47, "asymmetry": 0.0}, "O": {"Vzz_1e21_V_per_m2": 0.83, "asymmetry": 0.17, "isotope": "17O", "quadrupole_coupling_size_MHz": 0.511, "highest_NQR_line_MHz": 0.152}, "S": {"Vzz_1e21_V_per_m2": -7.1, "asymmetry": 0.65, "isotope": "33S", "quadrupole_coupling_size_MHz": 11.9, "highest_NQR_line_MHz": 6.36}}}, "ground_state": {"method": "r²SCAN", "program": "dft", "energy_above_hull_meV_per_atom": 26, "magnetic_order": "none"}, "run_times": {"this_property": ["r²SCAN single point with electric field gradients (14 atoms, 128 k-points): 20 s on 4 vCPUs (Intel Xeon)."]}}